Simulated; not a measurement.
{"formula": "MgZn7O8", "space_group": "P3m1", "property": "point defect", "of": {"defect": "interstitial H"}, "method": {"name": "DD-RSH-CAM supercell at one k-point, with the atoms held where r²SCAN left them after a search in PBEsol, and corrected for its size", "program": "VASP 6.6.1, with our DFT code for the band gap and the permittivities, and pydefect 0.10.1 for the correction", "known_error": "Hydrogen's levels were 0.13 eV from measured ones on average in eight semiconductors."}, "notes": ["Charges from +1 to −1 were calculated, in a supercell of 96 atoms whose images lie 10.4 Å apart. There, at one mean-value k-point, away from Γ, VASP relaxed twelve defect structures with PBEsol, and then, with r²SCAN, the best at each charge that the defect held. A relaxation stops, often at its first step in the second functional, once it is predicted to gain under 4 meV more in the first or 8 meV in the second, and that gain is counted. One that runs out of steps may have up to 50 meV left. The size correction (after Kumagai and Oba) uses a static permittivity of 8.2 to 9.1 by axis.", "VASP then ran DD-RSH-CAM on four of the defect's structures and on the perfect cell, with the atoms held. Those are the states that were stable in r²SCAN or might become so, and the hybrid hasn't tested any other charge. The valence-band top is the perfect cell's highest level, moved by r²SCAN's step from its k-point to the true top, and the gap of 4.4 eV is DD-RSH-CAM's by our DFT code. DD-RSH-CAM's share of exact exchange falls from 100% at short range to 25% at long range, which is the inverse of the crystal's electronic permittivity, and is half way between at 0.3 Å.", "Only its likeliest places were calculated, so a lower one may have been missed. Only the nearest neighbours are listed, so longer bonds may be left out.", "The remaining notes are on the crystal's structure and ground state.", "The gap of an oxide of Zn, Cd, In or tetravalent Sn in r²SCAN is often half the real one."], "caution": "Some of these results are doubtful; see the notes after them.", "values": {"host_band_gap_eV": 4.38, "stable_charges": [1, 0], "transition_levels": [{"charges": "+1/0", "above_valence_band_eV": 4.33, "below_conduction_band_eV": 0.04, "kind": "shallow donor"}]}, "structure": {"cell": {"a": 6.478, "c": 5.199}, "sites": [["Mg", "1a", 0, 0, 0], ["Zn", "1b", "1/3", "2/3", 0.4987], ["Zn", "3d", 0.5007, 0.4993, 0.998], ["Zn", "3d", 0.8332, 0.1668, 0.5005], ["O", "1a", 0, 0, 0.3792], ["O", "1b", "1/3", "2/3", 0.8799], ["O", "3d", 0.5001, 0.4999, 0.3796], ["O", "3d", 0.8342, 0.1658, 0.8809]], "relaxed_in": "r²SCAN", "starting_structure": "a calculated one from the Materials Project"}, "ground_state": {"method": "r²SCAN", "program": "our DFT code", "energy_above_hull_meV_per_atom": 12, "magnetic_order": "none"}, "notes_on_the_results": {"notes": ["As the Fermi level rises through the gap, the defect's charge goes from +1 to 0. (+1/0) is shallow: no deeper state of its electron was found, and a hydrogen-like model with a calculated band mass of 0.23 free-electron masses binds it by roughly 0.044 eV. No negative state was found to be stable in the gap (though the crossing (+1/−1) lies only 0.19 eV inside the conduction band).", "Counting from the valence-band top, the study from r²SCAN's energies, in HSE06's gap of 2.8 eV, has (+1/0) shallow, about 0.044 eV from the conduction-band bottom by a hydrogen-like model.", "At a charge of +1, it has 1 O at 0.96 Å, and one Zn atom has moved 0.8 Å away from it.", "These further numbers aren't settled. Another state at a charge of 0 isn't counted, since some of the charge is in a band. If it is counted, then by DD-RSH-CAM's own states, at +1, 0 and −1, (+1/0) lies 0.02 eV inside the conduction band. The energy of so spread an electron depends on the cell. At its one k-point, the perfect crystal's lowest empty level lies 0.68 eV above the conduction-band bottom, and the electron gains up to 0.42 eV by exchange with itself.", "A shallow level's depth isn't the hybrid's own, since the model takes its mass and permittivity from the study in r²SCAN. In our tests on nine oxides of Zn, Cd or main-group metals, DD-RSH-CAM's gap was always wider than the measured one, by 0.7 eV on average. So this gap may be too wide, and levels may lie nearer one edge or both than is given."]}, "run_times": {"this_property": ["Our DFT code, r²SCAN DFPT permittivity and Born charges with their ground state (16 atoms, 150 k-points, further k-points of its own for the field's response): 2.7 min on 4 vCPUs (Intel Xeon 6975P-C).", "Our DFT code, RPA@r²SCAN dielectric matrix at one q-point with its ground state (16 atoms, 9 k-points, 788 empty bands, 150 eV screening cutoff): 42 s on 16 vCPUs (AMD EPYC).", "Our DFT code, DD-RSH-CAM single point (16 atoms, 60 k-points): 36 s on 16 vCPUs (AMD EPYC).", "Our DFT code, r²SCAN single point (16 atoms, 60 k-points): 10 s on 4 vCPUs (Intel Xeon 6975P-C).", "Our DFT code, HSE06 single point (16 atoms, 60 k-points): 25 s on 16 vCPUs (AMD EPYC).", "Our DFT code, r²SCAN single point with band energies (16 atoms, 150 k-points, bands at 4 k-points): 10 s on 4 vCPUs (AMD EPYC).", "Our DFT code, r²SCAN DFPT Γ-point phonons, permittivity and Born charges with their ground state (16 atoms, 150 k-points, further k-points of its own for the field's response): 1.8 min on 16 vCPUs (Intel Xeon).", "pydefect, finite-size charge corrections, 14 runs: 1 to 4 s each on 4 vCPUs, summing to 34 s.", "Its runs, timed or not, include those on the perfect crystal, and the semilocal search for the defect's structures."]}}